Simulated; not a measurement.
{"formula": "CaCe2Se2F4", "space_group": "I4/mmm", "property": "band gap", "method": {"name": "HSE06, without phonons or spin–orbit coupling", "program": "dft", "known_error": "We have no test on such magnets, and in our tests on 44 magnetic insulators of 3d metals HSE06 missed the measured gap by 0.7 eV on average."}, "notes": ["Coordinates of k are in the reciprocal axes of the conventional cell.", "The remaining notes are on the crystal's structure and ground state.", "r²SCAN leaves the 4f electron of trivalent Ce at the Fermi level, which can make an insulator a metal. A partly filled 4f shell has several states in r²SCAN, and a calculation can end in one that is up to 0.1 eV per atom above the lowest.", "r²SCAN can choose the wrong magnetic order, or give one to a crystal that really has none."], "caution": "The crystal's structure or ground state is in some doubt; see the notes after the results.", "structure": {"cell": {"a": 4.018, "c": 19.959}, "sites": [["Ca", "2a", 0, 0, 0], ["Ce", "4e", 0, 0, 0.3536], ["Se", "4e", 0, 0, 0.196], ["F", "8g", 0, 0.5, 0.0656]], "relaxed_in": "r²SCAN", "starting_structure": "a calculated one, made by putting other elements into a structure from the Materials Project or the Crystallography Open Database and relaxing it with the learned potential PET-OMat"}, "values": {"band_gap_eV": 2.02, "gap_type": "direct", "valence_top_at": "zone-boundary point k = (0, 0, 1)", "conduction_bottom_at": "zone-boundary point k = (0, 0, 1)", "least_direct_gap_eV": 2.02}, "ground_state": {"method": "r²SCAN", "program": "dft", "energy_above_hull_meV_per_atom": 9, "band_gap_eV": 0.58, "magnetic_order": "antiferromagnetic", "kind_of_order_is_decided_in_this_method": false}, "notes_on_the_results": {"notes": ["The remaining notes are on the crystal's structure and ground state.", "The magnetic order is undecided, since the lowest states are too close to rank with confidence.", "The gap depends on the order: in r²SCAN and on the same k-points, another state, with a net moment of 2.0 μB per formula unit, has a gap that is 0.09 eV narrower."]}, "run_times": {"this_property": ["HSE06 single point with band energies (9 atoms, 75 k-points, bands at 4 k-points, spin-polarised): 3.2 min on 16 vCPUs (AMD EPYC)."]}}